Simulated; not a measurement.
{"formula": "ScTiRuO6", "space_group": "P-31c", "property": "orbital make-up of the electronic states", "method": {"name": "r²SCAN, with Löwdin's projections of the states", "program": "our DFT code", "known_error": "In our tests on 61 crystals, our DFT code and VASP agreed within 0.05 eV on a centre and 1 point on a share nine times in ten, but another choice of orbitals often changes a share by 10 to 60% of itself, and typically moves a centre by 0.1 eV, or by 0.3 for an early metal's d and 0.7 for a metal's p."}, "notes": ["Our DFT code projects the states on free atoms' orbitals, made orthogonal by Löwdin's method, and our own script averages over energy, so counts and shares are approximate.", "A shell's centre is the mean energy of the middle 80% of its filled states, over all its element's atoms, and its marks are the means around their 10% and 90% points. Its count includes its share of the bonds, so a formally empty shell has one too.", "What a shell has below the lowest energy that is counted, as in the 2s bands of N, O and F, is left out, so its count can be short.", "Energies are from the valence-band top, and states are counted down to −12 eV. A shell may have gaps between its marks, so its centre is a mean and needn't be a level. Weight in a distant band can pull a mark far out, and the centre too.", "The shares of the highest filled and the lowest empty state are means over any states that are degenerate with them. Those within 0.3 eV can differ, since a flatter band nearby can outweigh that state.", "The rest of the states lies in shells that aren't named, such as most elements' outer s, or in no orbital, as between the atoms. Most metals' empty p shells aren't projected on, so their neighbours' counts and shares take in part of that weight.", "The d shell of Sc is wide enough to take in part of the neighbours' states, so its weight in the filled states can be too high.", "The remaining notes are on the crystal's structure and ground state.", "A non-collinear magnetic order, of which none was calculated, may be lower.", "r²SCAN can choose the wrong magnetic order, or give one to a crystal that really has none."], "caution": "The crystal's structure or ground state is in some doubt; see the notes after the results.", "structure": {"cell": {"a": 5.022, "c": 9.134}, "sites": [["Sc", "2b", 0, 0, 0], ["Ti", "2c", "1/3", "2/3", 0.25], ["Ru", "2d", "2/3", "1/3", 0.25], ["O", "12i", -0.0013, 0.3467, 0.1343]], "relaxed_in": "r²SCAN", "starting_structure": "a calculated one from the Alexandria database"}, "values": {"filled_shells": {"Sc 3d": {"electrons_per_atom": 1.1, "centre_eV": -3.46, "lower_mark_eV": -5.7, "upper_mark_eV": -1.1}, "Ti 3d": {"electrons_per_atom": 1.9, "centre_eV": -3.86, "lower_mark_eV": -5.6, "upper_mark_eV": -1.7}, "Ru 4d": {"electrons_per_atom": 5.5, "centre_eV": -4.26, "lower_mark_eV": -6.1, "upper_mark_eV": -0.4}, "O 2p": {"electrons_per_atom": 4.9, "centre_eV": -3.07, "lower_mark_eV": -5.6, "upper_mark_eV": -1.0}}, "shares_within_0.3_eV_of_the_valence_band_top_percent": {"O 2p": 61, "Ru 4d": 33, "Ti 3d": 2, "Sc 3d": 2, "the rest": 2}, "shares_within_0.3_eV_of_the_conduction_band_bottom_percent": {"Ru 4d": 60, "O 2p": 29, "Ti 3d": 5, "Sc 3d": 4, "the rest": 2}, "shares_of_the_highest_filled_state_percent": {"O 2p": 64, "Ru 4d": 32, "Sc 3d": 1, "Ti 3d": 1, "the rest": 2}, "shares_of_the_lowest_empty_state_percent": {"Ru 4d": 62, "O 2p": 24, "Sc 3d": 7, "Ti 3d": 5, "the rest": 2}}, "ground_state": {"method": "r²SCAN", "program": "our DFT code", "energy_above_hull_meV_per_atom": 13, "magnetic_order": "antiferromagnetic"}, "notes_on_the_results": {"notes": ["The remaining notes are on the crystal's structure and ground state.", "Without a U, the gap in r²SCAN of a compound with moments on an open d shell can be several times too narrow.", "The ground state leaves out spin–orbit coupling, which is strong on Ru, and can change or remove the moments, and with them the order and any gap."]}, "run_times": {"this_property": ["Our DFT code, r²SCAN single point with density of states (72 atoms, 3×3×3 k-mesh, 252-point k-mesh for the density of states, spin-polarised): 10 min on 16 vCPUs (AMD EPYC)."]}}